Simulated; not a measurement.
{"formula": "ZrTi2Ir3", "space_group": "P4/mmm", "property": "Mössbauer parameters", "of": {"nucleus": "193Ir"}, "method": {"name": "r²SCAN", "program": "dft", "known_error": "These runs use's own PAW data, which differ from the ground state's."}, "notes": ["Spin–orbit coupling is left out, which can move the gradients at and beside Ir. In our tests it moved some heavy elements' by next to nothing, and Bi's in Bi₂Se₃ by over half."], "values": {"sites": {"Ir1": {"isomer_shift_mm_per_s": 1.21, "quadrupole_splitting_mm_per_s": -0.87, "Vzz_1e21_V_per_m2": -5.66, "asymmetry": 0, "Vzz_axis": "along c"}, "Ir2": {"isomer_shift_mm_per_s": 1.25, "quadrupole_splitting_mm_per_s": -0.8, "Vzz_1e21_V_per_m2": -5.21, "asymmetry": 0, "Vzz_axis": "along c"}}, "mean_isomer_shift_mm_per_s": 1.24}, "structure": {"cell": {"a": 3.002, "c": 10.477}, "sites": [["Zr", "1a", 0, 0, 0], ["Ti", "2g", 0, 0, 0.3404], ["Ir", "1d", 0.5, 0.5, 0.5], ["Ir", "2h", 0.5, 0.5, 0.1958]], "relaxed_in": "r²SCAN", "starting_structure": "a calculated one from the Alexandria database"}, "ground_state": {"method": "r²SCAN", "program": "dft", "energy_above_hull_meV_per_atom": 35, "magnetic_order": "none"}, "notes_on_the_results": {"notes": ["The parameters are for atoms at rest. Velocities are for the γ ray of 73 keV. The splitting has the sign of eQVzz, for the ground level's tabulated quadrupole moment Q of +751 mb (Stone, IAEA, INDC(NDS)-0833, 2021). A site's number counts its element's sites in the structure's order.", "By Löwdin's projections in the DFT code, Ir1's d orbitals hold 7.99 electrons, and dxy + dx²−y² − (dxz + dyz)/2 − dz² is −0.03, with z along the axis of Vzz; Ir2's d orbitals hold 7.98 electrons, and dxy + dx²−y² − (dxz + dyz)/2 − dz² is −0.12, with z along the axis of Vzz. These counts move charge from anions to cations, so they compare only between sites with like neighbours, and to about 0.03 electron. A positive imbalance makes Vzz more positive, but uneven p orbitals, which aren't counted, often outweigh it.", "The isomer shift is against Ir metal, from the density at the nucleus by a straight line that is fitted to the measured shifts of 7 sites. So few sites make the known error itself unsure, and five of them are complex ions, which we calculated in salts of our own choice."]}, "run_times": {"this_property": ["r²SCAN single point with electric field gradients (6 atoms, 4,332 k-points): 80 s on 4 vCPUs (Intel Xeon).", "r²SCAN single point with electric field gradients on a coarser k-mesh as a check (6 atoms, 1,936 k-points): 24 s on 4 vCPUs (Intel Xeon).", "r²SCAN single point (6 atoms, 972 k-points): 18 s on 4 vCPUs (AMD EPYC).", "Together these used 8.1 vCPU-minutes."]}}